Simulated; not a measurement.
{"formula": "Y2PdPt4Al3", "space_group": "P-4m2", "property": "orbital make-up of the electronic states", "method": {"name": "r²SCAN, with Löwdin's projections of the states", "program": "our DFT code", "known_error": "In our tests on 61 crystals, our DFT code and VASP agreed within 0.05 eV on a centre and 1 point on a share nine times in ten, but another choice of orbitals often changes a share by 10 to 60% of itself, and typically moves a centre by 0.1 eV, or by 0.3 for an early metal's d and 0.7 for a metal's p."}, "notes": ["Our DFT code projects the states on free atoms' orbitals, made orthogonal by Löwdin's method, and our own script averages over energy, so counts and shares are approximate.", "A shell's centre is the mean energy of the middle 80% of its filled states, over all its element's atoms, and its marks are the means around their 10% and 90% points. Its count includes its share of the bonds, so a formally empty shell has one too.", "Energies are from the Fermi level, and states are counted down to −12 eV, or −17 for Y 4d and Al 3p. A shell may have gaps between its marks, so its centre is a mean and needn't be a level. Weight in a distant band can pull a mark far out, and the centre too.", "Densities of states are of both spins, and are converged to about 5%, except beside narrow peaks and in dips. Those at the Fermi level are averaged over about 0.1 eV, so beside a steep edge they take in its tail.", "The rest of the states lies in shells that aren't named, such as most elements' outer s, or in no orbital, as between the atoms. Most metals' empty p shells aren't projected on, so their neighbours' counts and shares take in part of that weight.", "The d shell of Y is wide enough to take in part of the neighbours' states, so its weight in the filled states and at the Fermi level can be too high.", "These states are calculated without spin–orbit coupling, which would split Pt 5d."], "structure": {"cell": {"a": 4.026, "c": 11.264}, "sites": [["Y", "2g", 0, 0.5, 0.2417], ["Pd", "1a", 0, 0, 0], ["Pt", "1c", 0.5, 0.5, 0.5], ["Pt", "1d", 0, 0, 0.5], ["Pt", "2g", 0, 0.5, 0.8426], ["Al", "1b", 0.5, 0.5, 0], ["Al", "2g", 0, 0.5, 0.628]], "relaxed_in": "r²SCAN", "starting_structure": "a calculated one from the Alexandria database"}, "values": {"filled_shells": {"Y 4d": {"electrons_per_atom": 1.9, "centre_eV": -2.92, "lower_mark_eV": -6.2, "upper_mark_eV": -0.3}, "Pd 4d": {"electrons_per_atom": 9.3, "centre_eV": -3.1, "lower_mark_eV": -5.0, "upper_mark_eV": -1.4}, "Pt 5d": {"electrons_per_atom": 9.0, "centre_eV": -3.9, "lower_mark_eV": -5.6, "upper_mark_eV": -2.1}, "Al 3p": {"electrons_per_atom": 2.2, "centre_eV": -3.64, "lower_mark_eV": -6.5, "upper_mark_eV": -0.6}}, "states_at_the_fermi_level_per_eV_per_atom": 0.37, "mean_states_per_eV_per_atom_in_ranges_from_the_fermi_level": {"−1.5 to 0 eV": 0.39, "−0.3 to 0 eV": 0.42, "0 to 0.3 eV": 0.41, "0 to 1.5 eV": 0.51}, "shares_at_the_fermi_level_percent": {"Al 3p": 29, "Y 4d": 28, "Pt 5d": 18, "Pd 4d": 6, "the rest": 19}, "states_at_the_fermi_level_per_eV_per_atom_of_its_element": {"Y 4d": 0.52, "Pd 4d": 0.22, "Pt 5d": 0.16, "Al 3p": 0.35}}, "ground_state": {"method": "r²SCAN", "program": "our DFT code", "energy_above_hull_meV_per_atom": 96, "magnetic_order": "none"}, "notes_on_the_results": {"notes": ["Within 1.5 eV of the Fermi level the density of states, per eV and atom and averaged over about 0.1 eV, is highest (0.68) at +1.00 eV. Within 1.5 eV of the Fermi level it is lowest (0.31) at −1.20 eV."]}, "run_times": {"this_property": ["Our DFT code, r²SCAN single point with density of states (10 atoms, 324 k-points, 1,536-point k-mesh for the density of states): 56 s on 16 vCPUs (Intel Xeon)."]}}